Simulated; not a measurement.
{"formula": "BaCuScS3", "space_group": "Cmcm", "property": "point defect", "of": {"defect": "Mg on Cu's site"}, "method": {"name": "r²SCAN supercell at one k-point, searched from several starting structures in PBEsol, corrected for its size, and set against HSE06's band edges", "program": "VASP 6.6.1, with our DFT code for the band edges and the permittivity, and pydefect 0.10.1 for the correction", "known_error": "Twenty donors' levels were 0.15 eV from measured ones on average, but the seven deeper than 0.1 eV were 0.4 off and the worst 1.4; formation energies were 0.5 eV off for Schottky and Frenkel pairs, nearly all in halides, and a like calculation of neutral oxygen vacancies was 0.8 eV off."}, "notes": ["Charges from +1 to −1 were calculated, in a supercell of 60 atoms whose images lie 9.8 Å apart. There, at one mean-value k-point, away from Γ, VASP relaxed eight defect structures with PBEsol, and then, with r²SCAN, the best at each charge that the defect held. A relaxation stops, often at its first step in the second functional, once it is predicted to gain under 4 meV more in the first or 8 meV in the second, and that gain is counted. One that runs out of steps may have up to 50 meV left. The size correction (after Kumagai and Oba) uses a static permittivity of 13.6 to 19.8 by axis.", "Only the nearest neighbours are listed, so longer bonds may be left out.", "The remaining notes are on the crystal's structure and ground state.", "r²SCAN puts Cu's and Ag's filled d levels too high, so such a compound's gap is typically 0.6 to 1.1 eV too narrow, and can close."], "caution": "Some of these results are doubtful; see the notes after them.", "structure": {"cell": {"a": 3.894, "b": 13.446, "c": 9.804}, "sites": [["Ba", "4c", 0, 0.256, 0.25], ["Cu", "4c", 0, 0.5329, 0.25], ["Sc", "4a", 0, 0, 0], ["S", "4c", 0, 0.9375, 0.25], ["S", "8f", 0, 0.3732, 0.5544]], "relaxed_in": "r²SCAN", "starting_structure": "a calculated one from the Materials Project"}, "values": {"host_band_gap_eV": 1.77, "stable_charges": [1, 0], "transition_levels": [{"charges": "+1/0", "above_valence_band_eV": 1.74, "below_conduction_band_eV": 0.03, "kind": "shallow donor"}], "formation_energy_with_fermi_level_at_valence_band_top_eV": {"+1": -0.52, "0": 1.22}, "formation_energy_with_fermi_level_in_mid_gap_eV": 0.36, "growth_for_these_energies": {"favours_the_defect": "most", "chemical_potentials_from_elements_at_0_K_eV": {"Mg": -1.84, "Cu": 0.0}, "in_equilibrium_with": ["elemental Cu", "solid Ba₃Sc₂S₆ from our own calculations", "solid MgS from the Materials Project", "solid BaSc₂S₄ (structure by analogy)"]}}, "ground_state": {"method": "r²SCAN", "program": "our DFT code", "energy_above_hull_meV_per_atom": 0, "magnetic_order": "none"}, "notes_on_the_results": {"notes": ["Aligned by the mean electrostatic potential, HSE06's valence-band top lies 0.56 eV below r²SCAN's, and its conduction-band bottom 0.15 eV above r²SCAN's, whose gap is 1.06 eV with the supercell's settings. Unless it is said below, a deep level stays put while those edges move, so its depth changes by that edge's shift.", "The level (+1/0) is shallow: no deeper state of its electron was found by a search that began in PBEsol, and a hydrogen-like model with a calculated band mass of 0.7 free-electron masses binds it by roughly 0.032 eV.", "At a charge of +1, it has 4 S at 2.35 Å, where Cu had 4 S at 2.30 to 2.33 Å.", "At a charge of −1 the extra electrons spread widely from each of the search's usual starting structures that settled in PBEsol, whose conduction band lies too low. So three distorted starting structures were relaxed again at a k-point where that band lies 0.35 eV higher. None gave a settled structure with those electrons localised in the gap. A DX centre isn't ruled out.", "With the Fermi level less than 0.52 eV above the valence-band top its energy is below zero, so it would form until it had pushed the Fermi level back."]}, "run_times": {"this_property": ["Our DFT code, r²SCAN single point (12 atoms, 48 k-points): 8 s on 4 vCPUs (AMD EPYC).", "Our DFT code, HSE06 single point with band energies (12 atoms, 81 k-points, bands at 1 k-point): 2.0 min on 16 vCPUs (AMD EPYC).", "Our DFT code, r²SCAN single point with band energies (12 atoms, 96 k-points, bands at 4 k-points): 14 s on 4 vCPUs (AMD EPYC).", "Our DFT code, r²SCAN DFPT Γ-point phonons, permittivity and Born charges with their ground state (12 atoms, 96 k-points, further k-points of its own for the field's response): 51 s on 16 vCPUs (AMD EPYC).", "pydefect, finite-size charge corrections, 7 runs: 2 s each on 4 vCPUs, summing to 14 s.", "Its runs, timed or not, include those on the perfect crystal, and any on an element, but not those behind its hull of competing phases."]}}